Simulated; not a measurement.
{"formula": "KNa2AuO2", "space_group": "Pnnm", "property": "band gap under pressure", "method": {"name": "r²SCAN, from cells of slightly less and more volume with the shape and atoms relaxed, at 0 K", "program": "dft", "known_error": "In our tests of r²SCAN on nine mostly stiff crystals without moments, the gap's dE/d ln V was on average 1.0 eV from the measured one and its dE/dP 7 meV per GPa, though a soft crystal's error per GPa can be many times that."}, "notes": ["The slopes leave out spin–orbit coupling, which can change them.", "The remaining notes are on the crystal's structure and ground state.", "In our tests on compounds of Rh, Ir, Pd, Pt or Au with oxygen or a halogen, the gap in r²SCAN was typically 30 to 50% narrower than HSE06's, which may itself be too wide.", "With spin–orbit coupling a gap in r²SCAN is usually too narrow, so it needn't be nearer the real one than the gap without."], "structure": {"cell": {"a": 5.476, "b": 10.006, "c": 3.914}, "sites": [["K", "2a", 0, 0, 0], ["Na", "4g", 0.4104, 0.2304, 0], ["Au", "2c", 0, 0.5, 0], ["O", "4g", 0.249, 0.6477, 0]], "relaxed_in": "r²SCAN", "starting_structure": "a measured one from the Crystallography Open Database"}, "values": {"gap_slope_with_pressure_meV_per_GPa": 97.0, "gap_slope_with_log_volume_eV": -3.41, "least_direct_gap_slope_with_log_volume_eV": -3.58, "hydrostatic_bulk_modulus_GPa": 35.1}, "ground_state": {"method": "r²SCAN", "program": "dft", "energy_above_hull_meV_per_atom": 0, "band_gap_eV": 2.57, "band_gap_with_spin_orbit_eV": 2.46, "magnetic_order": "none"}, "notes_on_the_results": {"notes": ["With 2% less and more volume (steps of 0.02 in ln V), and the shape and atoms relaxed, the pressure changes by +0.72 and −0.68 GPa, which is a bulk modulus of 35.1 GPa. Each 1% of volume changes a by 0.20%, b by 0.64% and c by 0.16%.", "The r²SCAN gap changes by +68 meV when squeezed and by −69 meV when stretched, so dE/d ln V is −3.41 eV and dE/dP is 97.0 meV per GPa.", "The least direct gap changes by +72 meV when squeezed and by −71 meV when stretched, so its dE/d ln V is −3.58 eV and its dE/dP is 101.9 meV per GPa."]}, "run_times": {"this_property": ["r²SCAN relaxation in a fixed cell, 6 runs (12 atoms, 180 k-points): from 8 s (1 step) to 19 s (4 steps) on 16 vCPUs (AMD EPYC), summing to 72 s.", "r²SCAN single point with band energies, 3 runs (12 atoms, 48 k-points): from 18 s (bands at 39 k-points) to 21 s (bands at 67 k-points) on 4 vCPUs (AMD EPYC), summing to 60 s.", "Together these used 23 vCPU-minutes."]}}